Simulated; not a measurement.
{"formula": "Ti2Co2Pt", "space_group": "Cmcm", "property": "electric field gradients and quadrupole couplings", "method": {"name": "r²SCAN", "program": "dft", "known_error": "These runs use the DFT code's usual PAW data, as the ground state did."}, "notes": ["The gradients are for atoms at rest. Vzz is the tensor's principal value of largest size. A coupling is the size of eQVzz/h, for the isotope's tabulated quadrupole moment Q (Stone, IAEA, INDC(NDS)-0833, 2021).", "Spin–orbit coupling is left out, which can move the gradients at and beside Pt. In our tests it moved some heavy elements' by next to nothing, and Bi's in Bi₂Se₃ by over half.", "We haven't compared a gradient at Pt with measurement, so the known error doesn't cover it.", "The gradients are those of the magnetic state, whose order, uneven filling of the orbitals or slight distortion can give a site a gradient or an asymmetry that the structure's symmetry forbids. Where it makes a site's atoms differ, the largest is given. An NQR line leaves out the hyperfine field of that order, which would split it.", "The remaining notes are on the crystal's structure and ground state.", "r²SCAN puts the magnetic metals Cr, Fe and Co too low in energy beside many of their compounds, so one that has been made can seem unstable, most of all where that element is among its competing phases.", "r²SCAN can give a metal moments that are too large, or that the real one lacks, and can choose the wrong order."], "caution": "Some of these results are doubtful; see the notes after them.", "structure": {"cell": {"a": 13.657, "b": 4.575, "c": 4.343}, "sites": [["Ti", "8g", 0.1171, 0.2194, 0.25], ["Co", "8g", 0.2054, 0.6743, 0.25], ["Pt", "4c", 0, 0.7169, 0.25]], "relaxed_in": "r²SCAN", "starting_structure": "a calculated one, made by putting other elements into a structure from the Materials Project or the Crystallography Open Database and relaxing it with the learned potential PET-OMat"}, "values": {"sites": {"Ti": {"Vzz_1e21_V_per_m2": 0.74, "asymmetry": 0.9, "isotope": "49Ti", "quadrupole_coupling_size_MHz": 4.42, "highest_NQR_line_MHz": 0.864}, "Co": {"Vzz_1e21_V_per_m2": -2.18, "asymmetry": 0.76, "isotope": "59Co", "quadrupole_coupling_size_MHz": 22.2, "highest_NQR_line_MHz": 4.45}, "Pt": {"Vzz_1e21_V_per_m2": -20.5, "asymmetry": 0.25, "Vzz_axis": "along a (towards a neighbouring Co)"}}}, "ground_state": {"method": "r²SCAN", "program": "dft", "energy_above_hull_meV_per_atom": 54, "magnetic_order": "antiferromagnetic"}, "notes_on_the_results": {"notes": ["By Löwdin's projections in the DFT code, Pt's d orbitals hold 8.97 electrons, and dxy + dx²−y² − (dxz + dyz)/2 − dz² is +0.06, with z along the axis of Vzz. These counts move charge from anions to cations, so they compare only between sites with like neighbours, and to about 0.03 electron. A positive imbalance makes Vzz more positive, but uneven p orbitals, which aren't counted, often outweigh it.", "The gradient at Pt is what is left of large parts that cancel.", "At Ti and Co, a coarser mesh of k-points may change the gradient by up to a quarter, or by 0.04 × 10²¹ V/m² where it is small.", "Where the asymmetry is near 1, Vzz's sign and axis say little."]}, "run_times": {"this_property": ["r²SCAN single point with electric field gradients (20 atoms, 672 k-points, spin-polarised): 5.6 min on 16 vCPUs (Intel Xeon).", "r²SCAN single point with electric field gradients on a coarser k-mesh as a check (20 atoms, 324 k-points, spin-polarised): 3.0 min on 16 vCPUs (Intel Xeon).", "r²SCAN single point (20 atoms, 324 k-points, spin-polarised): 72 s on 16 vCPUs (Intel Xeon).", "Together these used 2.6 vCPU-hours."]}}